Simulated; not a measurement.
{"formula": "RbF", "space_group": "Fm-3m", "property": "the electronic and static permittivities, Born charges and optical vibrations at Γ", "method": {"name": "the dielectric response, starting from the crystal as relaxed in revPBE", "program": "our DFT code", "run_in": "revPBE", "as_run": ["Our DFT code calculated the response to a field and the vibrations at Γ by perturbation theory in revPBE, for the relaxed crystal."], "by_quantity": ["birefringence: revPBE, of the electrons alone, at long wavelengths; in size", "refractive index: revPBE, of the electrons alone, at long wavelengths"], "in_general": "Perturbation theory gives the electronic permittivity and, except in most magnets, the Born charges. Where it can't take the ground state's functional, another stands in. Harmonic vibrations give the ions' part. Against measurements, r²SCAN's electronic permittivity was typically 5% off (HSE06's 2%), at worst 31% high or 66% low, and the top frequency 3%. Across 120 crystals, r²SCAN's static permittivity was typically 4% off below 20, and 21% above. Our DFT code gives the electrons' response and force constants. A repeat uses VASP. Our own scripts take slopes where runs give only forces or Berry phases, impose symmetry and sum rules, find the modes, and apply Gonze and Lee's formulas."}, "notes": ["Our DFT code calculated the response to a field and the vibrations at Γ by perturbation theory in revPBE, for the relaxed crystal."], "values": {"electronic_permittivity": 1.98, "static_permittivity": 9.2, "refractive_index": 1.406, "birefringence": 0, "lowest_optical_vibration_at_Γ_in_cm⁻¹": 110, "highest_vibration_at_Γ_without_the_longitudinal_shift_in_cm⁻¹": 110, "highest_vibration_at_Γ_with_the_longitudinal_shift_in_cm⁻¹": 236}, "structure": {"cell": {"a": 5.891}, "sites": [["Rb", "4a", 0, 0, 0], ["F", "4b", 0.5, 0.5, 0.5]], "relaxed_in": "revPBE", "starting_structure": "a measured one from the Crystallography Open Database"}, "notes_on_the_results": {"notes": ["Electronic permittivity ε∞, with the ions held: 1.98. Well below the gap and above the vibrations, the mean gives a refractive index of 1.406.", "Born charges in e, as means over directions: Rb +1.18, F −1.18.", "Static permittivity, with the ions free and the cell held: 9.16. The ions' part comes from the vibration at 110 cm⁻¹, whose kinetic energy is 82% F and 18% Rb.", "Optical vibrations at Γ, without the longitudinal shift, in cm⁻¹: 110* (×3). Those marked * are infrared-active. With the field that a long polar wave brings, the highest frequency in any direction is 236 cm⁻¹."]}, "run_times": {"this_calculation": ["Our DFT code, revPBE DFPT Γ-point phonons, permittivity and Born charges with their ground state (2 atoms, 6×6×6 k-mesh): 2 s on 4 vCPUs (Intel Xeon)."]}}